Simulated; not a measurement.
{"material": "amorphous SiO₂/largely crystalline HfO₂ with an oxide layer of 75% Nd and 25% Sr", "family": "dipole layers between amorphous silica and largely crystalline hafnia", "design": {"dopant": "Nd", "codopant": "Sr", "share": 25}, "added_cations_1e14_per_cm2": {"Nd": 5.44, "Sr": 1.81}, "method": "Learned potentials made this structure. NEP89 quenched the two films, and PET-MAD relaxed them, and then, with every mass set to 25 u, melted the middle of the stack at 5000 K, held it at 3200 K for 4.5 ps, cooled it to 1400 K in 9 ps and then to 100 K, and relaxed it. r²SCAN in our DFT code at 500 eV (PAW, Γ point, dipole correction) then relaxed it for up to 12 steps, towards 0.12 eV/Å. Atoms tagged 0 stayed where the potentials put them, and those tagged 2 moved as one body. The undoped stacks' and crystalline oxides' values were calculated beforehand in our DFT code, with the same PAW files. A threshold shift is the vacuum step of a blank, which is the same stack with a layer of HfO₂, less this stack's. The learned potential is poor for open 4f shells, so it melted La in place of Nd, and only the DFT relaxation tells the two apart. There Nd is trivalent, with its 4f electrons held in the core, so their levels are left out of the gap.", "check_against_measurements": "This method missed its check: for six elements, differences between mean shifts were 0.32 V off, where 0.25 was allowed and predicting no change gives 0.44. That supports a large change's direction, and not its size. The other quantities are unchecked. No measured shift was compared for Nd. Measured with Sr alone, in other stacks: the most negative of five caps of unknown dose (Kirsch et al., Applied Physics Letters, 2008), whose shifts were 0.25 to 0.6 V in size (Sivasubramani et al., VLSI Symposium 2007).", "limits": "There is no silicon channel, gate metal or fixed charge, and the layer was put at the interface by hand. The potentials have no explicit long-range electrostatics. PET-MAD's energies favour large dipoles more than r²SCAN's do, so it probably exaggerates differences between layers. The slab's free faces can set its gap. The melt's height is fixed by an assumed volume for each oxide, which the added thickness mostly repeats.", "note": "This is one small glass. Its step scatters from glass to glass by 0.6 to 1.2 V, depending on the layer, so only the mean of many is a prediction. A state's shares are as our DFT code divides it among the atoms, and another division would give other shares.", "caution": "Some of these results are doubtful; see the notes after them.", "zero_of_the_shifts": "The blank only adds HfO₂ to HfO₂, which should shift nothing, yet its vacuum step lies 0.26 ± 0.05 V from that of the stack with no layer, for an unknown cause. So the zero of these shifts is unsure by about that much, and those from the blank were mostly more negative than the measured ones.", "threshold_shift_of_all_cells_V": {"mean": -0.916, "standard_error": 0.079, "cells": 127, "mean_from_the_stack_with_no_layer": -0.652}, "r2SCAN": {"vacuum_step_hafnia_less_silica_eV": 0.766, "slab_gap_eV": 3.911, "highest_filled_state_shares": {"O": 0.94, "Si": 0.0, "Hf": 0.06, "Nd": 0.0, "Sr": 0.0}, "lowest_empty_state_shares": {"O": 0.68, "Si": 0.26, "Hf": 0.01, "Nd": 0.03, "Sr": 0.02}, "threshold_shift_V": -1.22, "largest_force_left_eV_per_angstrom": 0.316, "dopants": {"Nd": {"effective_coordination_number": 5.34, "oxygen_bond_angstrom": 2.381, "share_of_its_oxygens_on_Si": 0.55, "share_of_its_oxygens_on_Hf": 0.52}, "Sr": {"effective_coordination_number": 5.8, "oxygen_bond_angstrom": 2.55, "share_of_its_oxygens_on_Si": 0.85, "share_of_its_oxygens_on_Hf": 0.31}}, "Si_O_Si_bridges": 40, "oxygens_on_one_Si": 16, "O_O_bonds": 0}, "structure_from_the_learned_potentials": {"cell_angstrom": [10.5, 10.5, 30.0], "elements": "O O Si Si Si O O O Si O O Si O O Si O Si O Si Si O O O O O Si O Si O O O O Si O Si Si O O Si O O O O Si O O O O O O Si O O Si O O O O O O Si O Si O Si Si O O O Si Si O O O O O O O Hf O O Hf O Hf O Hf Hf O Hf O Hf Hf O O Hf O O O Hf O O O O O O Hf O O Hf O O Hf O O Hf O Hf O Hf O Hf Hf Hf O Hf O Hf O O O Hf O O O O O O O O O Hf O O Hf O O Nd O O Nd O Nd O O O O Nd Nd Sr Nd Sr O O", "tags": "1110001110011001101110100001111000000010001001111010111100111110101110002211112111212211122112112221222112211121111121111221221112121211221111121111111111111111111", "positions_angstrom": [[2.782, 10.351, 15.265], [9.475, 10.303, 11.418], [3.034, 6.945, 13.709], [5.177, 0.056, 7.202], [10.236, 8.836, 7.588], [8.065, 0.122, 8.902], [6.338, 5.326, 14.028], [3.327, 10.433, 10.456], [5.424, 1.66, 12.867], [1.141, 4.42, 7.982], [4.697, 5.555, 6.022], [10.381, 3.242, 13.713], [9.82, 1.966, 12.878], [2.021, 5.082, 5.617], [1.091, 3.98, 6.416], [3.229, 6.648, 15.225], [1.858, 9.542, 14.234], [6.965, 6.523, 7.165], [8.815, 9.766, 10.033], [5.011, 5.331, 9.762], [1.265, 6.218, 9.931], [5.476, 10.496, 8.765], [8.108, 6.618, 9.609], [4.266, 1.364, 6.803], [8.49, 2.088, 7.173], [3.159, 6.142, 6.148], [2.283, 10.496, 5.832], [4.83, 0.644, 10.126], [1.704, 6.17, 13.077], [1.568, 2.144, 10.745], [5.51, 6.921, 9.83], [9.384, 10.019, 6.792], [2.674, 8.983, 6.346], [4.204, 9.258, 6.923], [2.622, 1.268, 6.816], [8.585, 3.684, 6.829], [8.774, 4.814, 8.009], [2.877, 6.382, 7.735], [2.605, 1.345, 9.879], [6.706, 0.15, 6.596], [2.934, 7.616, 5.464], [1.292, 8.655, 7.177], [4.889, 0.61, 13.987], [8.154, 0.487, 7.323], [1.854, 2.555, 6.237], [7.573, 8.837, 10.553], [3.414, 4.935, 9.716], [6.719, 2.399, 13.436], [5.539, 4.773, 11.225], [9.471, 7.399, 7.396], [5.733, 5.715, 12.597], [7.084, 4.106, 6.238], [6.802, 6.889, 12.057], [9.878, 0.371, 12.928], [5.742, 0.829, 11.434], [4.192, 6.297, 12.727], [10.009, 3.853, 5.982], [5.543, 4.683, 8.385], [8.887, 10.313, 14.13], [0.929, 10.365, 13.12], [0.082, 6.081, 13.462], [5.984, 8.334, 14.941], [8.395, 10.374, 15.788], [2.164, 1.002, 8.375], [6.968, 7.34, 10.49], [2.068, 5.464, 8.798], [10.162, 4.616, 12.816], [4.096, 2.092, 9.782], [4.178, 2.727, 12.744], [8.352, 6.4, 8.028], [6.032, 5.204, 6.912], [10.206, 9.215, 9.169], [9.367, 3.226, 22.892], [1.861, 10.086, 22.273], [0.409, 1.477, 18.89], [7.023, 0.741, 19.663], [7.72, 4.311, 20.939], [2.042, 9.862, 18.752], [3.304, 8.487, 22.722], [10.103, 6.745, 18.492], [4.695, 1.27, 20.756], [8.944, 8.058, 19.597], [9.945, 8.57, 24.536], [5.948, 3.658, 21.757], [1.892, 1.492, 24.198], [3.072, 1.45, 22.535], [4.985, 9.959, 15.654], [5.107, 5.643, 21.681], [8.742, 1.375, 18.689], [4.121, 3.268, 22.688], [8.678, 1.307, 22.687], [0.564, 10.427, 20.522], [9.482, 9.848, 18.912], [6.802, 4.643, 23.432], [5.992, 10.344, 21.515], [10.168, 6.11, 15.032], [9.758, 6.92, 22.651], [7.204, 7.633, 24.463], [5.929, 6.507, 23.511], [0.805, 8.616, 14.987], [9.872, 10.062, 22.396], [1.496, 3.442, 22.398], [1.972, 8.538, 24.352], [1.846, 1.56, 20.824], [1.616, 2.508, 16.682], [0.618, 6.813, 24.112], [1.715, 6.702, 22.413], [9.295, 3.474, 18.792], [5.985, 7.222, 20.546], [2.247, 6.852, 18.47], [1.884, 4.917, 24.421], [5.398, 1.807, 18.904], [4.318, 8.612, 17.048], [3.468, 2.696, 18.972], [2.283, 1.405, 18.106], [4.773, 6.53, 18.964], [8.711, 5.13, 22.653], [10.322, 5.068, 20.974], [0.481, 3.224, 20.416], [7.399, 5.092, 16.901], [1.208, 6.482, 20.297], [3.015, 5.063, 22.712], [0.503, 3.275, 24.092], [5.58, 3.855, 19.588], [8.374, 8.43, 23.058], [9.887, 1.31, 24.38], [3.599, 8.412, 18.914], [0.23, 8.308, 20.52], [6.813, 1.912, 22.173], [7.371, 10.223, 23.056], [3.556, 4.742, 18.834], [9.908, 5.101, 24.433], [9.561, 1.528, 20.816], [5.388, 8.278, 22.274], [7.422, 6.719, 22.078], [2.951, 8.007, 20.801], [3.933, 6.653, 23.773], [4.299, 10.411, 22.96], [7.477, 6.606, 19.283], [7.643, 8.823, 20.925], [7.511, 4.514, 18.854], [1.404, 4.273, 18.902], [5.264, 9.066, 19.86], [0.679, 10.16, 23.986], [7.082, 2.575, 17.899], [9.853, 7.293, 12.686], [7.292, 3.141, 15.477], [4.374, 0.946, 17.306], [4.13, 4.506, 16.946], [8.1, 7.559, 14.332], [2.776, 8.516, 13.264], [5.256, 6.463, 16.397], [9.126, 0.999, 16.686], [6.839, 0.322, 15.885], [8.717, 8.848, 16.246], [2.744, 5.157, 20.72], [0.623, 8.381, 17.14], [0.212, 4.429, 16.932], [1.178, 8.233, 11.141], [2.491, 3.923, 11.836], [3.386, 2.502, 15.145], [9.553, 3.36, 15.095], [1.48, 3.204, 13.879]]}, "structure_after_r2SCAN": {"cell_angstrom": [10.5, 10.5, 30.0], "elements": "O O Si Si Si O O O Si O O Si O O Si O Si O Si Si O O O O O Si O Si O O O O Si O Si Si O O Si O O O O Si O O O O O O Si O O Si O O O O O O Si O Si O Si Si O O O Si Si O O O O O O O Hf O O Hf O Hf O Hf Hf O Hf O Hf Hf O O Hf O O O Hf O O O O O O Hf O O Hf O O Hf O O Hf O Hf O Hf O Hf Hf Hf O Hf O Hf O O O Hf O O O O O O O O O Hf O O Hf O O Nd O O Nd O Nd O O O O Nd Nd Sr Nd Sr O O", "tags": "1110001110011001101110100001111000000010001001111010111100111110101110002211112111212211122112112221222112211121111121111221221112121211221111121111111111111111111", "positions_angstrom": [[2.633, 10.205, 15.413], [9.55, 10.152, 11.378], [3.066, 6.747, 13.634], [5.177, 0.056, 7.202], [10.236, 8.836, 7.588], [8.065, 0.122, 8.902], [6.304, 5.129, 13.906], [3.293, 10.413, 10.434], [5.422, 1.347, 12.863], [1.141, 4.42, 7.982], [4.697, 5.555, 6.022], [10.477, 3.054, 13.606], [9.912, 1.768, 12.792], [2.021, 5.082, 5.617], [1.091, 3.98, 6.416], [3.265, 6.106, 15.045], [1.855, 9.349, 14.287], [6.965, 6.523, 7.165], [8.807, 9.729, 10.012], [4.99, 5.316, 9.749], [1.231, 6.279, 9.846], [5.476, 10.496, 8.765], [8.109, 6.595, 9.604], [4.266, 1.364, 6.803], [8.49, 2.088, 7.173], [3.159, 6.142, 6.148], [2.283, 10.496, 5.832], [4.81, 0.582, 10.126], [1.726, 6.081, 12.893], [1.606, 2.204, 10.714], [5.499, 6.898, 9.832], [9.384, 10.019, 6.792], [2.674, 8.983, 6.346], [4.204, 9.258, 6.923], [2.622, 1.268, 6.816], [8.585, 3.684, 6.829], [8.774, 4.814, 8.009], [2.877, 6.382, 7.735], [2.612, 1.346, 9.877], [6.706, 0.15, 6.596], [2.934, 7.616, 5.464], [1.292, 8.655, 7.177], [4.788, 0.252, 13.889], [8.154, 0.487, 7.323], [1.854, 2.555, 6.237], [7.548, 8.811, 10.506], [3.39, 4.927, 9.722], [6.718, 2.022, 13.478], [5.551, 4.665, 11.148], [9.471, 7.399, 7.396], [5.732, 5.613, 12.508], [7.084, 4.106, 6.238], [6.827, 6.783, 12.023], [9.954, 0.178, 12.885], [5.762, 0.613, 11.402], [4.198, 6.2, 12.558], [10.009, 3.853, 5.982], [5.543, 4.683, 8.385], [8.943, 10.058, 13.989], [1.005, 10.161, 13.097], [0.148, 5.878, 13.408], [6.043, 7.86, 14.828], [8.44, 9.875, 15.577], [2.164, 1.002, 8.375], [6.965, 7.309, 10.484], [2.068, 5.464, 8.798], [10.195, 4.433, 12.746], [4.124, 2.057, 9.794], [4.249, 2.481, 12.688], [8.352, 6.4, 8.028], [6.032, 5.204, 6.912], [10.206, 9.215, 9.169], [9.425, 2.581, 22.624], [1.919, 9.441, 22.005], [0.521, 0.862, 18.602], [7.068, 0.109, 19.43], [7.755, 3.655, 20.654], [2.021, 9.232, 18.466], [3.362, 7.842, 22.453], [9.996, 6.076, 18.122], [4.728, 0.674, 20.543], [8.952, 7.423, 19.333], [10.004, 7.925, 24.268], [5.995, 3.009, 21.525], [1.95, 0.846, 23.93], [3.131, 0.805, 22.267], [5.041, 9.495, 15.485], [5.175, 5.005, 21.418], [8.794, 0.774, 18.502], [4.179, 2.623, 22.42], [8.736, 0.662, 22.419], [0.661, 9.788, 20.225], [9.519, 9.221, 18.627], [6.86, 3.997, 23.164], [6.038, 9.703, 21.273], [10.354, 5.81, 15.004], [9.816, 6.275, 22.382], [7.262, 6.988, 24.195], [5.987, 5.861, 23.243], [0.833, 8.322, 14.896], [9.93, 9.416, 22.128], [1.554, 2.797, 22.13], [2.031, 7.893, 24.084], [1.859, 0.921, 20.625], [1.585, 2.163, 16.455], [0.676, 6.168, 23.843], [1.773, 6.057, 22.145], [9.342, 2.903, 18.48], [5.981, 6.601, 20.28], [2.168, 6.326, 18.182], [1.942, 4.272, 24.153], [5.413, 1.158, 18.699], [4.276, 8.084, 16.777], [3.426, 1.977, 18.602], [2.268, 0.743, 17.544], [4.756, 5.931, 18.665], [8.77, 4.485, 22.384], [10.372, 4.416, 20.738], [0.56, 2.569, 20.159], [7.355, 4.516, 16.652], [1.264, 5.814, 20.056], [3.073, 4.418, 22.444], [0.562, 2.63, 23.824], [5.547, 3.216, 19.345], [8.432, 7.784, 22.79], [9.946, 0.664, 24.112], [3.594, 7.8, 18.65], [0.255, 7.635, 20.197], [6.872, 1.272, 21.93], [7.429, 9.578, 22.788], [3.61, 4.024, 18.602], [9.966, 4.455, 24.165], [9.613, 0.903, 20.522], [5.446, 7.633, 22.006], [7.477, 6.085, 21.797], [2.996, 7.375, 20.536], [3.992, 6.008, 23.505], [4.358, 9.765, 22.691], [7.464, 5.979, 19.026], [7.662, 8.192, 20.64], [7.528, 3.908, 18.625], [1.46, 3.749, 18.733], [5.274, 8.46, 19.594], [0.738, 9.514, 23.718], [7.109, 1.972, 17.742], [9.789, 7.053, 12.717], [7.543, 2.468, 15.47], [4.528, 0.334, 17.069], [4.154, 3.975, 16.704], [8.055, 6.886, 14.335], [2.931, 8.381, 13.413], [5.239, 5.943, 16.238], [9.154, 0.521, 16.469], [6.887, -0.16, 15.676], [8.734, 8.349, 16.008], [2.865, 4.57, 20.454], [0.593, 7.79, 17.012], [0.224, 4.108, 16.839], [1.083, 8.139, 11.211], [2.688, 3.809, 11.851], [3.464, 2.3, 15.04], [9.659, 3.083, 14.991], [1.581, 3.077, 13.734]]}, "notes_on_the_results": {"known_limit": "Where our DFT code holds a lanthanide's 4f shell in the core, it uses pslibrary's PAW files with an added f projector. That projector was set by agreement with VASP, so a repeat in VASP isn't wholly independent. "}, "run_times": ["melt and quench of 2 cells with the learned potential PET-MAD, 64 runs (163 atoms): 2,033 to 6,012 s each on 4 vCPUs (AMD EPYC, Intel Xeon).", "r²SCAN relaxation in our DFT code, 127 runs (163 atoms): 137 to 803 s each on 16 vCPUs (AMD EPYC, Intel Xeon).", "HSE06 single point in our DFT code, 4 runs (163 atoms): 498 to 912 s each on 16 vCPUs (AMD EPYC, Intel Xeon)."]}